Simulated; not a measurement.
{"formula": "RbPuTeCl2", "space_group": "Cmcm", "property": "magnetic ground state among collinear orders", "method": {"name": "r²SCAN+rVV10", "program": "dft", "known_error": "On compounds of Ce, Yb and the actinides in our tests, it told rightly whether a magnet has a net moment or is an antiferromagnet in 29 of 41, and gave moments to 30 of 43 that have no magnetic order."}, "notes": ["The moments are spins alone, and a site's is that within a sphere whose radius is about 0.4 of its atom's shortest bond.", "The values with spin–orbit coupling rest on a further run, with no atom moved and the spins started along c. All the others leave it out. A small change in an actinide's spin doesn't show that the coupling matters little.", "The polarisation is averaged over about 0.1 eV.", "A partly filled 5f shell has several states in r²SCAN, and a calculation can end in one that is up to 0.1 eV per atom above the lowest, with another gap and another ranking of the magnetic orders. In our tests, r²SCAN's volumes for metals with moments on plutonium ran from 6% too small to 10% too large.", "The moments on plutonium are the spins alone, without the orbital moment, which opposes the spin and is usually as large or larger. The real moments on plutonium, and their order, may be quite different, and in many such metals they vanish. With five 5f electrons plutonium's real moment is about 1 μB at most, and with six it is zero, so a larger spin here doesn't mean a larger real moment.", "Without a U, r²SCAN+rVV10 can turn an insulating oxide or halide with moments into a metal.", "r²SCAN+rVV10 can give a metal moments that are too large, or that the real one lacks, and can choose the wrong order."], "caution": "Some of these results are doubtful; see the notes after them.", "structure": {"cell": {"a": 4.456, "b": 17.282, "c": 8.907}, "sites": [["Rb", "4c", 0, 0.2806, 0.25], ["Pu", "4a", 0, 0, 0], ["Te", "4c", 0, 0.5067, 0.25], ["Cl", "8f", 0, 0.1547, 0.518]], "relaxed_in": "r²SCAN+rVV10", "starting_structure": "a calculated one from the Alexandria database"}, "values": {"magnetic_order": "ferromagnetic", "kind_of_order_is_decided_in_this_method": false, "net_moment_μB_per_formula_unit": 5.0, "magnetisation_T": 0.34, "site_moments_μB": {"Pu": 4.69, "Te": -0.11}, "spin_polarisation_at_fermi_level_percent": 100, "whole_band_gap_of_the_insulating_spin_eV": 2.31, "with_spin_orbit": {"sizes_of_spin_moments_μB": {"Pu": 4.47}, "net_spin_moment_μB_per_formula_unit": 4.84}, "without_it_on_the_same_k_points": {"sizes_of_spin_moments_μB": {"Pu": 4.69}, "net_spin_moment_μB_per_formula_unit": 5.0}, "list_of_orders": [{"order": "spins opposed in none of the Pu–Pu pairs at 4.45 Å, none at 6.30 Å and all at 8.92 Å", "energy_meV_per_magnetic_atom": -0.3}, {"order": "parallel spins", "energy_meV_per_magnetic_atom": 0}, {"order": "spins opposed in 1/4 of the Pu–Pu pairs at 4.45 Å, half at 6.30 Å and 1/4 at 8.92 Å", "energy_meV_per_magnetic_atom": 2.6}, {"order": "spins opposed in half of the Pu–Pu pairs at 4.45 Å, all at 6.30 Å and half at 8.92 Å", "energy_meV_per_magnetic_atom": 9.3}]}, "ground_state": {"method": "r²SCAN+rVV10", "program": "dft", "energy_above_hull_meV_per_atom": 59}, "notes_on_the_results": {"notes": ["By their coarse meshes of k-points, the list's energies can be several meV off.", "The magnetic order is undecided, since the lowest states are too close to rank with confidence. One of them has opposed spins and no net moment, and the values are for another. The pairs that Te bridges at over 140° are Pu–Te–Pu at 6.30 Å (176°).", "No state is clearly lower than this one, of those found from ten collinear starts. The list's distances and energies, per Pu, are from rougher runs with fewer k-points, on the structure relaxed from parallel spins. With the two compared states relaxed and with the full k-points, the best other state (spins opposed in 1/4 of the pairs at 4.45 Å, half at 6.30 Å and 1/4 at 8.92 Å) lies 0.2 meV per Pu lower. That is so slight that parallel spins are shown by convention. The gap depends on the order: in r²SCAN+rVV10 and on the same k-points, another state, with opposed spins and no net moment, has a gap of 0.64 eV. The list leaves out further states, from +13.6 up.", "It is a half-metal, with its gap in the minority spin. DFT can miss strong correlation in the 5f bands of plutonium, so the real states at the Fermi level may be quite different.", "Spin–orbit coupling takes the ground state's density of states at the Fermi level from 0.08 to 0.27 per eV per atom."]}}